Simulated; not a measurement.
{"formula": "K3Cu2ZnF9", "space_group": "P-3m1", "property": "relaxed structure and formation energy", "method": {"name": "r²SCAN", "program": "dft", "known_error": "On oxides and halides in our tests, it missed measured formation enthalpies by 0.07 eV per atom and volumes by 1% on average. Its competing phases and elements may have used any of our builds. Put on one zero, their energies agreed within 0.13 meV per atom in nine of ten, but about one magnetic run in fifty ended in another state."}, "notes": ["A learned potential took the relaxation's first steps, and DFT finished it. No distortion of lower symmetry was looked for, except any that an order of spins or orbitals brings, so the crystal may be unstable against one.", "The hull is built from a list of measured and predicted phases of these elements, in the same method. Most of those were relaxed by a learned potential and then loosely by DFT, which in a few left the potential's cell as it was.", "In our tests the cohesive energies of 22 transition metals missed by 0.4 eV per atom on average, and a compound carries its elements' errors in proportion.", "The states at the Fermi level are averaged over about 0.1 eV.", "A label such as K1 counts that element's sites, in the structure's order.", "The formation energy is relative to bcc K, fcc Cu, hcp Zn and F₂ molecules.", "Our list of phases has no other structure of this formula, so none was compared.", "Without a U, r²SCAN can turn an insulating oxide or halide with moments into a metal.", "r²SCAN can give a metal moments that are too large, or that the real one lacks, and can choose the wrong order."], "caution": "Some of these results are doubtful; see the notes after them.", "values": {"formation_energy_eV_per_atom": -2.516, "energy_above_hull_meV_per_atom": 23, "cohesive_energy_eV_per_atom": 3.83, "band_gap_eV": 0.0, "states_at_fermi_level_per_eV_per_atom": 0.1, "unenhanced_sommerfeld_coefficient_mJ_per_K2_per_mol_of_atoms": 0.23, "density_g_per_cm3": 4.09, "volume_Å3_per_atom": 13.01, "magnetic_order": "ferromagnetic", "kind_of_order_is_decided_in_this_method": false, "net_moment_μB_per_formula_unit": 2.0, "dimensions_of_bonding": 3, "is_polar": false, "nearest_neighbours_Å": {"Cu–F": 2.0, "Zn–F": 2.02, "K–F": 2.84}, "neighbours": {"K1": "12 F at 2.84 Å [KF₁₂ cuboctahedron]", "K2": "12 F (9 at 2.84 and 3 at 2.85 Å) [KF₁₂ cuboctahedron]", "Cu": "6 F (3 at 2.00 and 3 at 2.02 Å) [CuF₆ octahedron]", "Zn": "6 F at 2.02 Å [ZnF₆ octahedron]", "F1": "2 Cu at 2.00 Å (180° apart) and 4 K (2 at 2.84 and 2 at 2.85 Å)", "F2": "1 Cu at 2.02 Å, 1 Zn at 2.02 Å (Cu–F–Zn 180°) and 4 K at 2.84 Å"}, "shortest_distances_of_other_pairs_Å": {"K–Cu": 3.47, "K–Zn": 3.48, "Cu–Cu": 4.0}, "lowest_mixture_of_other_formulas": [{"formula": "KCuF3", "space_group": "I4/mcm", "share_of_atoms": 0.667, "formation_energy_eV_per_atom": -2.39, "structure_is_from": "the Materials Project"}, {"formula": "KZnF3", "space_group": "Pm-3m", "share_of_atoms": 0.333, "formation_energy_eV_per_atom": -2.836, "structure_is_from": "the Materials Project"}], "energy_above_that_mixture_meV_per_atom": 23}, "structure": {"cell": {"a": 5.689, "c": 6.965}, "sites": [["K", "1a", 0, 0, 0], ["K", "2d", "1/3", "2/3", 0.3347], ["Cu", "2d", "1/3", "2/3", 0.8364], ["Zn", "1b", 0, 0, 0.5], ["F", "3e", 0.5, 0, 0], ["F", "6i", 0.1667, 0.8333, 0.6681]], "relaxed_in": "r²SCAN", "before_relaxation": {"source": "a calculated one from the Alexandria database", "space_group": "P-3m1", "cell": {"a": 5.79, "c": 7.091}, "sites": [["K", "1a", 0, 0, 0], ["K", "2d", "1/3", "2/3", 0.3345], ["Cu", "2d", "1/3", "2/3", 0.8366], ["Zn", "1b", 0, 0, 0.5], ["F", "3e", 0.5, 0, 0], ["F", "6i", 0.1668, 0.8332, 0.6682]]}}, "notes_on_the_results": {"notes": ["Through its 6 F, Cu shares corners with 3 Cu (Cu–F–Cu 180°) and 3 Zn. Through its 6 F, Zn shares corners with 6 Cu. That count leaves out K.", "The magnetic order is undecided, since the lowest states are too close to rank with confidence.", "The Cu ions lie on a symmetry axis and, by a rough count from the net moment, may have their d level partly filled, and no run started from a Jahn–Teller distortion that alternates from ion to ion. So r²SCAN could have missed a gap that needs such a distortion, or an order of the orbitals or charges.", "It has no gap, as the valence and conduction bands overlap, by at least 0.21 eV."]}, "run_times": {"relaxation_and_ground_state": ["The learned potential PET-MAD, first guess at the structure, which DFT may not use (15 atoms): 12 s on 4 vCPUs (AMD EPYC).", "r²SCAN single point, 6 runs (15 atoms): from 5 s (5×5×5 k-mesh, light settings) to 35 s (5×5×5 k-mesh, spin-polarised, light settings) on 4 vCPUs, summing to 83 s.", "r²SCAN single point, 11 runs (spin-polarised): from 9 s (30 atoms, 75 k-points, light settings) to 49 s (30 atoms, 72 k-points, light settings) on 16 vCPUs, summing to 3.6 min.", "r²SCAN relaxation (15 atoms, 243 k-points, spin-polarised, 5 steps): 16 s on 16 vCPUs (Intel Xeon).", "r²SCAN single point with band energies, 5 runs (15 atoms, 486 k-points, spin-polarised): from 8 s (bands at 11 k-points) to 40 s (bands at 396 k-points) on 16 vCPUs, summing to 1.7 min.", "Together these used 95 vCPU-minutes."]}}